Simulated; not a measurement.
{"formula": "BaMg2Bi2", "space_group": "P-3m1", "property": "lattice thermal conductivity", "of": {"temperature_K": 600}, "method": {"name": "the phonons' Boltzmann equation with three-phonon, four-phonon and isotope scattering, and wave-like tunnelling between branches, on forces from r²SCAN+rVV10", "program": "The DFT code, phono3py 4.13 and FourPhonon 1.3, with our own scripts for the force constants", "known_error": "In our test of r²SCAN near 300 K on 44 crystals that are bonded in three dimensions, it lay typically 13% above single crystals' measured values and 50% above polycrystals', and one in ten was off by a factor of 2."}, "notes": ["The conductivity is a mean over directions, for the perfect lattice as it is at 0 K, whether or not that survives to this temperature.", "The force constants were fitted to the forces in 114 randomly displaced supercells, with Born charges found by perturbation theory with r²SCAN.", "The strongest bonds set the cubic forces' share, which says little of a loosely held atom.", "The carriers' medians are weighted by the heat that each mode carries, and that of the free path needn't be the product of the other two. These medians follow whichever modes still carry the heat, so more scattering can raise them.", "Branches are counted from the lowest at each wavevector.", "The phonons' mesh has 2,601 wavevectors, and a listed mode's share of the heat is that of all its equivalent wavevectors together. The modes nearest Γ also stand for the longer waves that the mesh misses, so their shares, and those of the lowest frequencies, depend on the mesh. The four-phonon rates are sampled at random, so the lifetime and share of a mode that is scattered mostly that way can be far off.", "Tunnelling between branches is in the conductivity, and is left out of the shares of the heat and of the medians.", "The grains' walls are taken to scatter every phonon. The values by axis within one grain have the bulk crystal's tunnelling.", "Wavevectors q are in the reciprocal axes of the conventional cell.", "The vibrations are calculated without spin–orbit coupling, which can shift them with such heavy atoms.", "The remaining notes are on the crystal's structure and ground state.", "The ground state's two gaps alone don't show whether spin–orbit coupling has inverted the bands.", "Without spin–orbit coupling, the gap in r²SCAN+rVV10 of a compound of Pb, Bi or Po can be far wider than the real one, as it is in PbTe and Bi₂Te₃.", "With spin–orbit coupling a gap in r²SCAN+rVV10 is usually too narrow, unless the bands are inverted, so it needn't be nearer the real one than the gap without."], "caution": "Some of these results are doubtful; see the notes after them.", "structure": {"cell": {"a": 4.864, "c": 8.247}, "sites": [["Ba", "1a", 0, 0, 0], ["Mg", "2d", "1/3", "2/3", 0.3778], ["Bi", "2d", "1/3", "2/3", 0.7357]], "relaxed_in": "r²SCAN+rVV10", "starting_structure": "a measured one from the Crystallography Open Database"}, "values": {"conductivity_W_per_m_K": 3.0, "conductivity_by_axis_W_per_m_K": {"a": 3.1, "b": 3.1, "c": 2.9}, "isotopically_pure_conductivity_W_per_m_K": 3.0, "conductivity_in_100_nm_grains_W_per_m_K": 2.4, "conductivity_by_axis_within_one_100_nm_grain_W_per_m_K": {"a": 2.4, "b": 2.4, "c": 2.2}, "frequency_below_which_heat_is_carried_in_100_nm_grains_cm-1": {"50%": 51, "90%": 75}, "percent_of_heat_by_the_lowest_three_branches_in_100_nm_grains": 67, "lattice_thermal_diffusivity_mm2_per_s": 2.5, "isochoric_heat_capacity_MJ_per_m3_K": 1.21, "heat_carriers": {"median_free_path_nm": 19, "median_speed_km_per_s": 1.5, "median_lifetime_ps": 14, "percent_of_heat_capacity_that_carries_half_the_heat": 5.4}, "frequency_below_which_heat_is_carried_cm-1": {"50%": 47, "90%": 72}, "percent_of_heat_by_frequency_cm-1": {"0 to 20": 12, "20 to 30": 9, "30 to 40": 15, "40 to 50": 18, "50 to 60": 20, "60 to 70": 12, "70 to 80": 8, "80 to 90": 2, "over 90": 3}, "percent_of_heat_by_branch": {"1": 25, "2": 24, "3": 23, "4": 10, "5": 11, "6": 3, "7 to 15": 5}, "modes_that_carry_the_most_heat": [{"branch": 3, "at": "q = (1/17, 0, 0)", "equivalent_wavevectors": 6, "frequency_cm-1": 16, "speed_km_per_s": 3.5, "lifetime_ps": 50, "percent_of_heat": 2.1}, {"branch": 2, "at": "q = (1/17, 0, 1/9)", "equivalent_wavevectors": 6, "frequency_cm-1": 12, "speed_km_per_s": 1.9, "lifetime_ps": 120, "percent_of_heat": 1.4}, {"branch": 1, "at": "q = (0, 1/17, 1/9)", "equivalent_wavevectors": 6, "frequency_cm-1": 13, "speed_km_per_s": 2.0, "lifetime_ps": 110, "percent_of_heat": 1.3}, {"branch": 3, "at": "q = (0, 0, 1/9)", "equivalent_wavevectors": 2, "frequency_cm-1": 15, "speed_km_per_s": 3.3, "lifetime_ps": 86, "percent_of_heat": 1.1}, {"branch": 3, "at": "q = (1/17, 1/17, 1/9)", "equivalent_wavevectors": 12, "frequency_cm-1": 32, "speed_km_per_s": 3.3, "lifetime_ps": 17, "percent_of_heat": 0.9}, {"branch": 3, "at": "q = (2/17, 1/17, 0)", "equivalent_wavevectors": 12, "frequency_cm-1": 40, "speed_km_per_s": 3.0, "lifetime_ps": 22, "percent_of_heat": 0.8}, {"branch": 1, "at": "q = (1/17, 0, 1/9)", "equivalent_wavevectors": 6, "frequency_cm-1": 11, "speed_km_per_s": 1.7, "lifetime_ps": 99, "percent_of_heat": 0.8}, {"branch": 3, "at": "q = (0, 1/17, 1/9)", "equivalent_wavevectors": 6, "frequency_cm-1": 21, "speed_km_per_s": 3.2, "lifetime_ps": 27, "percent_of_heat": 0.8}], "heat_capacity_weighted_anharmonic_linewidth_percent_of_frequency": 1.9, "cubic_forces_at_classical_thermal_displacements_percent_of_harmonic": 30, "four_phonon_percent_of_heat_carrying_phonons_scattering": 28, "tunnelling_percent_of_conductivity": 2}, "ground_state": {"method": "r²SCAN+rVV10", "program": "dft", "energy_above_hull_meV_per_atom": 0, "magnetic_order": "none"}, "notes_on_the_results": {"notes": ["The conductivity would be 62% higher without four-phonon scattering, and 1% lower in the relaxation-time approximation. The rise without four-phonon scattering is more than those collisions' share suggests, partly since it rests on modes with little other scattering, which are sampled coarsely.", "Our own correction for the longest sound waves, which phono3py's mesh samples poorly, gives 4% of the conductivity.", "Tunnelling isn't calculated again for the mean values without four-phonon scattering, with one isotope of each element and in grains, but is held at 0.07 W/(m K).", "By the fitted force constants, the lowest optical mode at Γ is 54 cm⁻¹, moving the atoms mostly perpendicular to c, with 93% of its kinetic energy on Bi; and the lowest mode of the waves that double the cell, at A, is 34 cm⁻¹, moving the atoms mostly perpendicular to c, with 67% of its kinetic energy on Bi and 29% on Ba. Under 40 cm⁻¹ the fit can be off by tens of cm⁻¹, and can hide a weak instability.", "A separate calculation of its harmonic spectrum, by frozen waves, found no imaginary mode at its own wavevectors."]}, "run_times": {"this_property": ["Drawing of randomly displaced supercells: 1 s on 4 vCPUs (Intel Xeon).", "r²SCAN+rVV10 single point, 54 runs: from 9 s (30 atoms, 2×2×2 k-mesh) to 23 s (30 atoms, 12 k-points) on 16 vCPUs (AMD EPYC), summing to 11 min.", "r²SCAN+rVV10 single point, 64 runs: from 11 s (20 atoms, 2×2×2 k-mesh) to 30 s (25 atoms, 2×2×2 k-mesh) on 4 vCPUs (AMD EPYC), summing to 21 min.", "r²SCAN DFPT permittivity and Born charges with their ground state (5 atoms, 196 k-points, 847-point k-mesh for the density and further k-points of its own for the field's response): 58 s on 16 vCPUs (AMD EPYC).", "phono3py and FourPhonon, phonon Boltzmann transport with three-phonon scattering and randomly sampled four-phonon processes, after a fit of force constants to given forces (5 atoms, 2,601 three-phonon q-points): 2.7 min on 16 vCPUs (AMD EPYC).", "Together these used 5.3 vCPU-hours."]}}